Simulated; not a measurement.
{"formula": "CuZnGa3", "space_group": "P-1", "property": "electric field gradients and quadrupole couplings", "method": {"name": "r²SCAN", "program": "dft", "known_error": "In our tests on 74 crystals, 83 quadrupole couplings of various elements lay typically 10% from the measured ones, and within 25% four times in five, though small ones can be far off."}, "notes": ["The gradients are for atoms at rest. Vzz is the tensor's principal value of largest size. A coupling is the size of eQVzz/h, for the isotope's tabulated quadrupole moment Q (Stone, IAEA, INDC(NDS)-0833, 2021). A site's number counts its element's sites in the structure's order.", "The remaining notes are on the crystal's structure and ground state.", "The crystal's structure is within 0.1 Å of space group C2/m."], "caution": "Some of these results are doubtful; see the notes after them.", "structure": {"cell": {"a": 4.099, "b": 6.34, "c": 8.46, "alpha": 66.66, "beta": 61.24, "gamma": 71.29}, "sites": [["Cu", "2i", 0.1703, 0.3322, 0.4142], ["Zn", "2i", 0.171, 0.1279, 0.0156], ["Ga", "2i", 0.1549, 0.7298, 0.2311], ["Ga", "2i", 0.1775, 0.9326, 0.6067], ["Ga", "2i", 0.1763, 0.5291, 0.8095]], "relaxed_in": "r²SCAN", "starting_structure": "a calculated one from the Alexandria database"}, "values": {"sites": {"Cu": {"Vzz_1e21_V_per_m2": 0.79, "asymmetry": 0.77, "Vzz_axis": "along a", "isotope": "63Cu", "quadrupole_coupling_size_MHz": 4.2, "highest_NQR_line_MHz": 2.3}, "Zn": {"Vzz_1e21_V_per_m2": -3.99, "asymmetry": 0.34, "isotope": "67Zn", "quadrupole_coupling_size_MHz": 11.8, "highest_NQR_line_MHz": 3.45}, "Ga1": {"Vzz_1e21_V_per_m2": -7.77, "asymmetry": 0.29, "isotope": "69Ga", "quadrupole_coupling_size_MHz": 32.1, "highest_NQR_line_MHz": 16.3}, "Ga2": {"Vzz_1e21_V_per_m2": -6.4, "asymmetry": 0.7, "isotope": "69Ga", "quadrupole_coupling_size_MHz": 26.5, "highest_NQR_line_MHz": 14.3}, "Ga3": {"Vzz_1e21_V_per_m2": -5.48, "asymmetry": 0.54, "isotope": "69Ga", "quadrupole_coupling_size_MHz": 22.7, "highest_NQR_line_MHz": 11.9}}}, "ground_state": {"method": "r²SCAN", "program": "dft", "energy_above_hull_meV_per_atom": 48, "magnetic_order": "none"}, "notes_on_the_results": {"notes": ["By Löwdin's projections, Cu's d orbitals hold 9.72 electrons, and dxy + dx²−y² − (dxz + dyz)/2 − dz² is −0.02, with z along the axis of Vzz. These counts move charge from anions to cations, so they compare only between sites with like neighbours, and to about 0.03 electron. A positive imbalance makes Vzz more positive, but uneven p orbitals, which aren't counted, often outweigh it.", "At Zn, Ga1, Ga2 and Ga3, a coarser mesh of k-points may change the gradient by up to a quarter, or by 0.04 × 10²¹ V/m² where it is small.", "The remaining notes are on the crystal's structure and ground state.", "The crystal's relaxation moved far from the starting structure."]}, "run_times": {"this_property": ["r²SCAN single point with electric field gradients, 2 runs (10 atoms): 66 s (1,224 k-points) and 3.6 min (2,574 k-points) on 16 vCPUs (Intel Xeon).", "r²SCAN single point (10 atoms, 546 k-points): 58 s on 16 vCPUs (Intel Xeon).", "Together these used 91 vCPU-minutes."]}}